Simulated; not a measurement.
{"formula": "KBiP2S6", "space_group": "P2_1", "property": "surface energy and band edges", "of": {"face": "(0 0 1)", "termination": "half a plane of K, with S at 0.18 Å beneath it as cut"}, "method": {"name": "r²SCAN on a slab, with HSE06 for the band edges that are marked so", "program": "dft", "known_error": "In our tests on ten faces, ionisation energies were on average 0.4 eV off in HSE06 and 0.8 in r²SCAN, and up to 1.1 and 1.7 too low (MgO), and seven faces' affinities 0.3 and 0.4 eV off on average, and up to 0.9 and 1.2; the surface energy is untested."}, "notes": ["The cut leaves half of one plane on each side, and a face that ends in a whole plane can have very different values.", "The cut breaks 15.8 K–S (3.28 to 3.57 Å) bonds per nm², for the two new faces together.", "The slab is bare and stoichiometric. A learned potential (PET-OMat) chose its cut and starting positions, from which r²SCAN relaxed it, with its middle held. A reconstruction may have been missed.", "The remaining notes are on the crystal's structure and ground state.", "Without spin–orbit coupling, the gap in r²SCAN of a compound of Pb, Bi or Po can be far wider than the real one, as it is in PbTe and Bi₂Te₃.", "With spin–orbit coupling a gap in r²SCAN is usually too narrow, so it needn't be nearer the real one than the gap without."], "values": {"surface_energy_J_per_m2": 0.19, "ionisation_energy_eV": 4.95, "electron_affinity_eV": 2.42, "ionisation_energy_hse06_eV": 5.38, "electron_affinity_hse06_eV": 2.3, "gap_at_face_eV": 2.53, "tensile_surface_stress_averaged_over_directions_N_per_m": 0.1, "outer_atoms_move_out_from_slab_middle_A": {"K": -0.43}}, "structure": {"cell": {"a": 6.69, "b": 7.551, "c": 9.942, "beta": 92.17}, "sites": [["K", "2a", 0.1981, 0, 0.0022], ["Bi", "2a", 0.2931, 0.7408, 0.485], ["P", "2a", 0.187, 0.2894, 0.328], ["P", "2a", 0.2977, 0.5121, 0.2013], ["S", "2a", 0.0741, 0.7033, 0.7521], ["S", "2a", 0.0901, 0.7032, 0.2291], ["S", "2a", 0.1549, 0.4026, 0.5152], ["S", "2a", 0.3265, 0.4279, 0.0159], ["S", "2a", 0.407, 0.1005, 0.3288], ["S", "2a", 0.4492, 0.0897, 0.69]], "relaxed_in": "r²SCAN", "starting_structure": "a measured one from the Crystallography Open Database", "slab": {"atoms": 60, "thickness_A": 29.8, "surface_cell": {"a": 6.69, "b": 7.55, "gamma": 90.0}}}, "ground_state": {"method": "r²SCAN", "program": "dft", "energy_above_hull_meV_per_atom": 0, "magnetic_order": "none"}, "notes_on_the_results": {"notes": ["The values leave out spin–orbit coupling, which takes the crystal's gap from 2.53 to 1.83 eV, and can move both band edges."]}, "run_times": {"this_property": ["The learned potential PET-OMat, first guess at the structure, which DFT may not use (20 atoms): 9 s on 4 vCPUs (AMD EPYC).", "The learned potential PET-OMat, screening and relaxations of candidate slabs, 3 runs (at most 128 atoms): from 81 s (1 face) to 10 min (14 faces) on 16 vCPUs (AMD EPYC), summing to 13 min.", "r²SCAN relaxation in a fixed cell, 8 runs (cell with vacuum): from 2.0 min (40 atoms, 9 k-points, 4 steps) to 9.8 min (60 atoms, 6 k-points, 7 steps) on 16 vCPUs, summing to 38 min.", "r²SCAN single point, 8 runs (cell with vacuum): from 36 s to 84 s (both of those: 60 atoms, 9 k-points) on 16 vCPUs, summing to 7.3 min.", "r²SCAN single point, 7 runs: from 22 s (20 atoms, 3×3×3 k-mesh) to 89 s (40 atoms, 4 k-points, cell with vacuum) on 4 vCPUs, summing to 5.8 min.", "r²SCAN single point with band energies, 4 runs (60 atoms, cell with vacuum): from 3.6 min (9 k-points, bands at 16 k-points) to 6.0 min (9 k-points, bands at 14 k-points) on 16 vCPUs, summing to 20 min.", "r²SCAN single point with band energies, 2 runs (20 atoms, bands at 1 k-point): 23 s (18 k-points) and 30 s (24 k-points) on 4 vCPUs.", "HSE06 single point with band energies (20 atoms, 24 k-points, bands at 4 k-points): 2.9 min on 32 vCPUs (AMD EPYC).", "HSE06 single point, 4 runs (40 atoms, 4 k-points, cell with vacuum): 12 to 18 min each on 16 vCPUs (AMD EPYC), summing to 63 min.", "Together these used 40 vCPU-hours.", "These runs were for 4 cuts of its faces together."]}}